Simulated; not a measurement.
{"formula": "Mg2Zn2Ga7", "space_group": "C2/m", "property": "Bader charges", "method": {"name": "r²SCAN, with Bader's analysis of the density", "program": "our DFT code", "known_error": "In our tests on over 100 crystals, our DFT code's and VASP's mean charges of an element differed by 0.01 e in the median, and by about 0.3 e at most, in perchlorates, where our DFT code's match a calculation with all the electrons."}, "notes": ["Sites are numbered by element in the order of the structure's list, and are given only where an element's atoms differ by 0.05 e or more.", "A Bader charge is not an oxidation state: in a salt it's usually smaller, and in an alloy it also counts how the atoms share the space.", "Our own script averages the atoms' charges, and gives any maximum of the density on a bond between two like atoms of a non-metal or metalloid to those atoms.", "Electrons between the atoms, as in an electride, count as an atom's unless the density has a maximum there."], "structure": {"cell": {"a": 8.151, "b": 6.477, "c": 8.414, "beta": 115.98}, "sites": [["Mg", "4i", 0.1507, 0, 0.8666], ["Zn", "4g", 0, 0.2997, 0], ["Ga", "2c", 0, 0, 0.5], ["Ga", "4i", 0.4324, 0, 0.2361], ["Ga", "8j", 0.2102, 0.2122, 0.3354]], "relaxed_in": "r²SCAN", "starting_structure": "a calculated one from the Alexandria database"}, "values": {"mean_charges_e": {"Mg": 1.53, "Zn": -0.72, "Ga": -0.23}, "charges_of_unlike_sites_e": {"Ga1": -0.39, "Ga2": -0.18, "Ga3": -0.22}, "mean_basin_volumes_Å3": {"Mg": 6.8, "Zn": 21.5, "Ga": 20.4}}, "ground_state": {"method": "r²SCAN", "program": "our DFT code", "energy_above_hull_meV_per_atom": 115, "magnetic_order": "none"}, "run_times": {"this_property": ["Our DFT code, r²SCAN single point with Bader charges (11 atoms, 480 k-points): 12 s on 16 vCPUs (AMD EPYC)."]}}